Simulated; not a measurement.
{"formula": "CsBF4", "space_group": "Pnma", "property": "point defect", "of": {"defect": "Ba on Cs's site"}, "method": {"name": "r²SCAN supercell at one k-point, searched from several starting structures in PBEsol, corrected for its size, and set against HSE06's band edges", "program": "VASP 6.6.1, with our DFT code for the band edges and the permittivity, and pydefect 0.10.1 for the correction"}, "notes": ["Charges from +1 to −3 were calculated, in a supercell of 48 atoms whose images lie 9.5 Å apart. There, at one mean-value k-point, away from Γ, VASP relaxed 19 defect structures with PBEsol, and then, with r²SCAN, the best at each charge that the defect held. A relaxation stops, often at its first step in the second functional, once it is predicted to gain under 4 meV more in the first or 8 meV in the second, and that gain is counted. One that runs out of steps may have up to 50 meV left. The size correction (after Kumagai and Oba) uses a static permittivity of 4.2 to 5.4 by axis.", "Only the nearest neighbours are listed, so longer bonds may be left out.", "The remaining notes are on the crystal's structure and ground state.", "The gap of a halide in r²SCAN is typically 25 to 35% too narrow, by our tests."], "caution": "Some of these results are doubtful; see the notes after them.", "structure": {"cell": {"a": 9.73, "b": 5.702, "c": 7.653}, "sites": [["Cs", "4c", 0.1967, 0.25, 0.1559], ["B", "4c", 0.0406, 0.25, 0.7047], ["F", "4c", 0.1237, 0.25, 0.556], ["F", "4c", 0.4013, 0.25, 0.8405], ["F", "8d", 0.0693, 0.0494, 0.806]], "relaxed_in": "r²SCAN", "starting_structure": "a measured one from the Crystallography Open Database"}, "values": {"stable_charges": null, "transition_levels": null, "formation_energy_with_fermi_level_at_valence_band_top_eV": null, "formation_energy_with_fermi_level_in_mid_gap_eV": null}, "ground_state": {"method": "r²SCAN", "program": "our DFT code", "energy_above_hull_meV_per_atom": 0, "magnetic_order": "none"}, "notes_on_the_results": {"notes": ["The band edges are HSE06's, by our DFT code, 10.0 eV apart. Aligned by the mean electrostatic potential, HSE06's valence-band top lies 1.15 eV below r²SCAN's, and its conduction-band bottom 0.16 eV above r²SCAN's, whose gap is 8.74 eV with the supercell's settings. Unless it is said below, a deep level stays put while those edges move, so its depth changes by that edge's shift.", "The defect's levels aren't settled, since at a charge of −2 and −3 the whole cell rearranged. Started from the same rearrangement, the perfect supercell gains nothing that matters in PBEsol, so the rearrangement is the defect's own, and reaches too far for this cell.", "The study goes on without counting those runs of the defect, so none of the numbers below is settled. That leaves no calculated state at a charge of −2 and −3, though one there may be stable. It may lie far lower, so any formation energy below may be far too high, and any charge beyond those that were calculated is a guess. As the Fermi level rises through the gap, the defect's charge goes from +1 to 0. (+1/0) lies 9.24 eV above the valence-band top and 0.80 eV below the conduction-band bottom. A missing state could only deepen the donor level.", "At a charge of +1, it has 12 F at 2.79 to 3.21 Å, where Cs had 12 F at 3.07 to 3.43 Å. At a charge of 0, with one unpaired electron and 75% of the atoms' spin on one Ba, it has 8 F at 2.85 to 3.06 Å, where Cs had 12 F at 3.07 to 3.43 Å (of which 4 F are now 3.70 to 3.80 Å away).", "Formation energy, not settled: −1.06 eV with the Fermi level in mid-gap (−6.08 eV at the valence-band top and 3.16 eV at the conduction-band bottom), under the conditions of growth that favour the defect most, with chemical potentials, counted from the elements at 0 K, of −3.87 eV for Ba and −2.21 eV for Cs, in equilibrium with elemental B, solid BaF₂ from the Materials Project and solid Ba(BF₄)F from our own calculations. Where the energy is below zero, the defect would form until it had moved the Fermi level.", "At a charge of 0 the defect can capture a hole from the valence-band top, which frees 9.24 eV. Its luminescence isn't settled, since its levels aren't, so these numbers are only for information. The atoms then move, by 9.7 amu^½ Å in mass-weighted distance, and give 1.28 eV to phonons, so the emission peaks at 7.96 eV. Of that relaxation, 0.61 eV is the correction for the cell's size, mostly for the ions' polarisation beyond it. The motion and its forces are only those within the cell. By the forces that set off that motion, the phonons' mean energy is 42 meV, and so the Huang–Rhys factor is 31. That makes the band 0.54 eV wide at half its height in the cold, and 0.67 eV at 300 K. The two states' parabolas cross 12.4 eV up, which is the classical barrier to capture without light. Any error in HSE06's gap passes into these energies.", "At a charge of −1, −2 and −3 at least one starting structure didn't settle, or rearranged the whole cell, and is left out.", "These further numbers aren't settled. States at a charge of −2 and −3 aren't counted, since the whole cell rearranged. If they are counted, then by r²SCAN's own states, at +1, 0, −1, −2 and −3, the uncounted state at a charge of −2 misses being stable by 0.50 eV, and the uncounted state at a charge of −3 misses being stable by 2.09 eV.", "The remaining notes are on the crystal's structure and ground state.", "Learned potentials relaxed some other structures of this formula and put them higher, and DFT didn't calculate them, so one may still be lower."], "on_the_method": {"known_error": "Twenty donors' levels were 0.15 eV from measured ones on average, but the seven deeper than 0.1 eV were 0.4 off and the worst 1.4; formation energies were 0.5 eV off for Schottky and Frenkel pairs, nearly all in halides, and a like calculation of neutral oxygen vacancies was 0.8 eV off."}}, "run_times": {"this_property": ["Our DFT code, r²SCAN single point (24 atoms, 24 k-points): 24 s on 4 vCPUs (Intel Xeon).", "Our DFT code, HSE06 single point (24 atoms, 18 k-points): 45 s on 16 vCPUs (AMD EPYC).", "Our DFT code, r²SCAN single point with band energies (24 atoms, 54 k-points, bands at 4 k-points): 34 s on 4 vCPUs (Intel Xeon).", "Our DFT code, r²SCAN DFPT Γ-point phonons, permittivity and Born charges with their ground state (24 atoms, 24 k-points, further k-points of its own for the field's response): 32 s on 16 vCPUs (AMD EPYC).", "pydefect, finite-size charge corrections, 22 runs: 2 to 3 s each on 4 vCPUs (AMD EPYC), summing to 45 s.", "Its runs, timed or not, include those on the perfect crystal, and any on an element, but not those behind its hull of competing phases."]}}